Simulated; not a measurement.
{"formula": "BaP3", "space_group": "C2/m", "property": "lattice thermal conductivity", "of": {"temperature_K": 300}, "method": {"name": "the phonons' Boltzmann equation with three-phonon, four-phonon and isotope scattering, and wave-like tunnelling between branches, on forces from r²SCAN+rVV10", "program": "The DFT code, phono3py 4.13 and FourPhonon 1.3, with our own scripts for the force constants", "known_error": "In our test of r²SCAN near 300 K on 44 crystals that are bonded in three dimensions, it lay typically 13% above single crystals' measured values and 50% above polycrystals', and one in ten was off by a factor of 2."}, "notes": ["The conductivity is a mean over directions, for the perfect lattice as it is at 0 K, whether or not that survives to this temperature.", "The force constants were fitted to the forces in 178 randomly displaced supercells, with Born charges found by perturbation theory with r²SCAN.", "The strongest bonds set the cubic forces' share, which says little of a loosely held atom.", "The carriers' medians are weighted by the heat that each mode carries, and that of the free path needn't be the product of the other two. These medians follow whichever modes still carry the heat, so more scattering can raise them.", "Branches are counted from the lowest at each wavevector.", "The phonons' mesh has 1,350 wavevectors, and a listed mode's share of the heat is that of all its equivalent wavevectors together. The modes nearest Γ also stand for the longer waves that the mesh misses, so their shares, and those of the lowest frequencies, depend on the mesh.", "Tunnelling between branches is in the conductivity, and is left out of the shares of the heat and of the medians.", "The grains' walls are taken to scatter every phonon. The values by axis within one grain have the bulk crystal's tunnelling.", "An element's sites are numbered in the order in which the structure lists them.", "Wavevectors q are in the reciprocal axes of the conventional cell."], "caution": "The crystal's structure or ground state is in some doubt; see the notes after the results.", "structure": {"cell": {"a": 11.673, "b": 7.664, "c": 4.764, "beta": 112.63}, "sites": [["Ba", "4i", 0.1729, 0, 0.3139], ["P", "4i", 0.4079, 0, 0.0194], ["P", "8j", 0.0839, 0.2669, 0.7095]], "relaxed_in": "r²SCAN+rVV10", "starting_structure": "a calculated one from the Materials Project"}, "values": {"conductivity_W_per_m_K": 2.8, "conductivity_by_axis_W_per_m_K": {"a": 2.8, "b": 2.5, "c": 3.3}, "principal_conductivities_W_per_m_K": [2.4, 2.5, 3.4], "isotopically_pure_conductivity_W_per_m_K": 2.8, "conductivity_in_100_nm_grains_W_per_m_K": 1.8, "conductivity_by_axis_within_one_100_nm_grain_W_per_m_K": {"a": 1.7, "b": 1.6, "c": 2.2}, "frequency_below_which_heat_is_carried_in_100_nm_grains_cm-1": {"50%": 51, "90%": 119}, "percent_of_heat_by_the_lowest_three_branches_in_100_nm_grains": 73, "lattice_thermal_diffusivity_mm2_per_s": 1.9, "isochoric_heat_capacity_MJ_per_m3_K": 1.49, "heat_carriers": {"median_free_path_nm": 40, "median_speed_km_per_s": 2.4, "median_lifetime_ps": 15, "percent_of_heat_capacity_that_carries_half_the_heat": 0.77}, "frequency_below_which_heat_is_carried_cm-1": {"50%": 41, "90%": 95}, "percent_of_heat_by_frequency_cm-1": {"0 to 20": 12, "20 to 40": 36, "40 to 60": 25, "60 to 80": 11, "80 to 100": 7, "100 to 120": 2, "120 to 140": 2, "over 140": 5}, "percent_of_heat_by_branch": {"1": 29, "2": 21, "3": 31, "4": 2, "5": 3, "6": 4, "7 to 24": 9}, "modes_that_carry_the_most_heat": [{"branch": 3, "at": "q = (0, 1/9, 0)", "equivalent_wavevectors": 2, "frequency_cm-1": 22, "speed_km_per_s": 4.5, "lifetime_ps": 100, "percent_of_heat": 3.9}, {"branch": 3, "at": "q = (1/5, 0, −1/15)", "equivalent_wavevectors": 2, "frequency_cm-1": 31, "speed_km_per_s": 4.8, "lifetime_ps": 56, "percent_of_heat": 2.9}, {"branch": 3, "at": "q = (1/5, 0, 0)", "equivalent_wavevectors": 2, "frequency_cm-1": 26, "speed_km_per_s": 4.2, "lifetime_ps": 65, "percent_of_heat": 2.6}, {"branch": 3, "at": "q = (1/5, 1/9, 0)", "equivalent_wavevectors": 4, "frequency_cm-1": 34, "speed_km_per_s": 4.3, "lifetime_ps": 30, "percent_of_heat": 2.0}, {"branch": 3, "at": "q = (0, 0, 1/15)", "equivalent_wavevectors": 2, "frequency_cm-1": 24, "speed_km_per_s": 4.6, "lifetime_ps": 46, "percent_of_heat": 1.9}, {"branch": 1, "at": "q = (0, 0, 1/15)", "equivalent_wavevectors": 2, "frequency_cm-1": 13, "speed_km_per_s": 2.8, "lifetime_ps": 110, "percent_of_heat": 1.7}, {"branch": 3, "at": "q = (1/5, 1/9, −1/15)", "equivalent_wavevectors": 4, "frequency_cm-1": 38, "speed_km_per_s": 4.6, "lifetime_ps": 22, "percent_of_heat": 1.7}, {"branch": 1, "at": "q = (0, 1/9, 1/15)", "equivalent_wavevectors": 4, "frequency_cm-1": 16, "speed_km_per_s": 2.3, "lifetime_ps": 91, "percent_of_heat": 1.6}], "heat_capacity_weighted_anharmonic_linewidth_percent_of_frequency": 1.6, "cubic_forces_at_classical_thermal_displacements_percent_of_harmonic": 18, "four_phonon_percent_of_heat_carrying_phonons_scattering": 5, "tunnelling_percent_of_conductivity": 2}, "ground_state": {"method": "r²SCAN+rVV10", "program": "dft", "energy_above_hull_meV_per_atom": 0, "magnetic_order": "none"}, "notes_on_the_results": {"notes": ["The direction of the lowest principal value lies 13° from the normal to b and c.", "The conductivity would be 6% higher without four-phonon scattering, and 1% lower in the relaxation-time approximation.", "Our own correction for the longest sound waves, which phono3py's mesh samples poorly, gives 13% of the conductivity.", "Tunnelling isn't calculated again for the mean values without four-phonon scattering, with one isotope of each element and in grains, but is held at 0.06 W/(m K).", "By the fitted force constants, the lowest optical mode at Γ is 69 cm⁻¹, with 60% of its kinetic energy on Ba and 40% on P (36% on P2); and the lowest mode of the waves that double the cell, at q = (1, 0, 1/2), is 38 cm⁻¹, with 63% of its kinetic energy on Ba and 37% on P (28% on P2). Under 40 cm⁻¹ the fit can be off by tens of cm⁻¹, and can hide a weak instability.", "A separate calculation of its harmonic spectrum, by frozen waves, found no imaginary mode at its own wavevectors.", "The remaining notes are on the crystal's structure and ground state.", "At its size, the gap in r²SCAN+rVV10 is typically 20 to 40% too narrow, by our tests, and can be under half the real one."]}, "run_times": {"this_property": ["Drawing of randomly displaced supercells: 2 s on 4 vCPUs (AMD EPYC).", "r²SCAN+rVV10 single point, 146 runs: from 5 s (32 atoms, 9 k-points) to 21 s (24 atoms, 36 k-points) on 16 vCPUs, summing to 23 min.", "r²SCAN+rVV10 single point, 36 runs (24 atoms, 12 k-points): 11 to 17 s each on 4 vCPUs (AMD EPYC), summing to 8.3 min.", "r²SCAN DFPT permittivity and Born charges with their ground state (8 atoms, 120 k-points, further k-points of its own for the field's response): 22 s on 16 vCPUs (AMD EPYC).", "phono3py and FourPhonon, phonon Boltzmann transport with three-phonon scattering and randomly sampled four-phonon processes, after a fit of force constants to given forces (8 atoms, 1,350 three-phonon q-points): 5.3 min on 16 vCPUs (AMD EPYC).", "Together these used 8.2 vCPU-hours."]}}